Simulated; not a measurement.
{"formula": "Lu4Zr3O12", "space_group": "P-1", "property": "elastic stiffness", "method": {"name": "r²SCAN, from the stresses under strains of about 1% with the atoms relaxed, at 0 K", "program": "dft", "known_error": "In our tests of r²SCAN on semiconductors and insulators without moments, the bulk modulus was typically 6% from the measured one (167 crystals), and the shear modulus 4%, mostly too high (57)."}, "notes": ["The constants are the independent ones, in Voigt's notation, with x along a and y in the plane of a and b.", "The first three moduli are a polycrystal's, as Hill's means of Reuss's and Voigt's bounds, and they give the sound speeds and the Debye temperature. The hydrostatic bulk modulus is a single crystal's, in the limit of zero pressure. The minimum conductivity is Cahill's estimate of what vibrations alone would carry in the same solid fully disordered, at high temperature, and isn't the crystal's.", "An elastically stable crystal can still have unstable vibrations.", "The remaining notes are on the crystal's structure and ground state.", "The gap in r²SCAN is typically 20 to 30% too narrow, by our tests."], "values": {"bulk_modulus_GPa": 176, "shear_modulus_GPa": 81.7, "young_modulus_GPa": 212, "poisson_ratio": 0.3, "elastically_stable": true, "elastic_constants_GPa": {"C11": 283, "C12": 143, "C13": 135, "C22": 308, "C23": 118, "C33": 228, "C44": 90.2, "C55": 93.0, "C66": 99.6, "C14": -10.5, "C15": 3.8, "C16": -0.9, "C24": 2.9, "C25": -9.6, "C26": 8.6, "C34": 23.2, "C35": -2.5, "C36": -12.3, "C45": -1.3, "C46": 1.8, "C56": 5.5}, "density_g_per_cm3": 8.0, "hydrostatic_bulk_modulus_GPa": 174, "bulk_modulus_bounds_GPa": [174, 179], "shear_modulus_bounds_GPa": [78.6, 84.8], "universal_anisotropy_index": 0.43, "bulk_over_shear_modulus": 2.16, "young_moduli_along_x_y_z_GPa": [175, 218, 143], "linear_compressibilities_along_x_y_z_per_TPa": [1.37, 1.52, 2.87], "longitudinal_sound_speed_km_per_s": 5.97, "transverse_sound_speed_km_per_s": 3.2, "mean_sound_speed_km_per_s": 3.57, "debye_temperature_K": 455, "minimum_lattice_thermal_conductivity_W_per_m_K": 1.3}, "structure": {"cell": {"a": 6.267, "b": 6.287, "c": 6.432, "alpha": 99.78, "beta": 98.94, "gamma": 99.42}, "sites": [["Lu", "2i", 0.307, 0.1355, 0.6108], ["Lu", "2i", 0.3892, 0.6984, 0.865], ["Zr", "1a", 0, 0, 0], ["Zr", "2i", 0.1498, 0.6048, 0.3257], ["O", "2i", 0.0335, 0.6767, 0.8922], ["O", "2i", 0.0814, 0.9207, 0.3111], ["O", "2i", 0.1736, 0.4278, 0.5738], ["O", "2i", 0.3162, 0.0706, 0.9404], ["O", "2i", 0.4153, 0.5804, 0.1783], ["O", "2i", 0.416, 0.8132, 0.5683]], "relaxed_in": "r²SCAN", "starting_structure": "a calculated one from the Materials Project"}, "ground_state": {"method": "r²SCAN", "program": "dft", "energy_above_hull_meV_per_atom": 0, "magnetic_order": "none"}, "run_times": {"this_property": ["r²SCAN relaxation in a fixed cell for the elastic constants, 6 runs (19 atoms, 96 k-points, 5 steps): 56 s to 3.7 min each on 4 vCPUs, summing to 12 min.", "r²SCAN relaxation in a fixed cell for the elastic constants, 5 runs (19 atoms, 96 k-points): from 14 s (3 steps) to 27 s (5 steps) on 16 vCPUs (AMD EPYC), summing to 1.8 min.", "r²SCAN relaxation in a fixed cell for the elastic constants, 2 runs (19 atoms, 96 k-points, 5 steps): 4 s each on one H100 GPU.", "Together these used 75 vCPU-minutes and 8 s of an H100."]}}